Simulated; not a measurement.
{"series": "Exchange of hydroxide, oxide or water for C₁₀H₁₆N₂O₈, to give Zr(IV) with 1 × ethylenediaminetetraacetate, at a net charge of q", "what_changes": "the net charge q, by protons", "about": "These values are gathered from the members' own records, and the series may have further members that aren't given here. A pair of members is compared in the methods that have both. The methods disagree on it if two put it in opposite orders, each by more than any stated margin, and it's otherwise too close to tell if one is within that margin. Signs are counted likewise. A percentage is null where the mean size is within the margin. Agreement between methods doesn't show that they're right.", "quantities": [{"quantity": "log₁₀ K of exchange, with 12 outer waters", "methods_and_checks": ["Single points in def2-TZVPD and SMD water, with any CCSD(T) in a local approximation (DLPNO) and near its basis limit, on B3LYP-D4's structures and vibrations of the lowest forms that a learned potential proposed, at 25 °C. Any CCSD(T) has ωB97M-V's outer waters. All methods share their arrangements, which scatter by about 6 kJ/mol a solute, so small differences between members may be chance. We found too few measured constants of this sort to check it. As a rough guide, this is the check of our binding constants. Against 553 binding constants that were measured, or follow from measured constants, ωB97M-V's values with 12 outer waters were 2.5 powers of ten off on average (50% of their mean size), with a mean error of +1.8."], "members": [{"member": "q = +2", "note": "[Zr(OH)₂(H₂O)₆]²⁺ + C₁₀H₁₆N₂O₈ ⇌ [Zr(C₁₀H₁₄N₂O₈)(H₂O)₂]²⁺ + 6 H₂O. Its record lists a doubt.", "ωB97M-V": 14.4, "PBE0-D3(BJ)": 20.5, "r²SCAN-D4": 14.4}, {"member": "q = 0", "note": "[Zr(OH)₄(H₂O)₂] + C₁₀H₁₆N₂O₈ ⇌ [Zr(C₁₀H₁₂N₂O₈)(H₂O)₂] + 4 H₂O.", "ωB97M-V": 29.1, "PBE0-D3(BJ)": 28.5, "r²SCAN-D4": 25.1}], "agreement": {"margin": 0.5, "all methods": {"on_each_member's_sign": {"agree": 2, "disagree": 0}, "on_each_pair's_order": {"agree": 1, "disagree": 0}}, "PBE0-D3(BJ) against ωB97M-V": {"on_each_member's_sign": {"agree": 2, "disagree": 0}, "on_each_pair's_order": {"agree": 1, "disagree": 0}, "mean_difference": 2.75, "mean_absolute_difference_as_percent_of_the_mean_size": 15.4, "mean_absolute_difference_in_changes_between_members_as_percent_of_their_mean_size": 45.6}, "r²SCAN-D4 against ωB97M-V": {"on_each_member's_sign": {"agree": 2, "disagree": 0}, "on_each_pair's_order": {"agree": 1, "disagree": 0}, "mean_difference": -2.0, "mean_absolute_difference_as_percent_of_the_mean_size": 9.2, "mean_absolute_difference_in_changes_between_members_as_percent_of_their_mean_size": 27.2}}}, {"quantity": "log₁₀ K of exchange, with no outer waters", "methods_and_checks": ["Single points in def2-TZVPD and SMD water, with any CCSD(T) in a local approximation (DLPNO) and near its basis limit, on B3LYP-D4's structures and vibrations of the lowest forms that a learned potential proposed, at 25 °C. Each species' form was chosen by ωB97M-V, allowing for outer waters, and so needn't be its lowest without them, or in another method. We found too few measured constants of this sort to check it. As a rough guide, this is the check of our binding constants. Against 553 binding constants that were measured, or follow from measured constants, ωB97M-V's values with no outer waters were 9.3 powers of ten off on average (185% of their mean size), with a mean error of +9.3."], "members": [{"member": "q = +2", "note": "[Zr(OH)₂(H₂O)₆]²⁺ + C₁₀H₁₆N₂O₈ ⇌ [Zr(C₁₀H₁₄N₂O₈)(H₂O)₂]²⁺ + 6 H₂O. Its record lists a doubt.", "ωB97M-V": 21.7, "PBE0-D3(BJ)": 22.7, "r²SCAN-D4": 17.4, "LC-ωPBE-D3(BJ)": 25.2}, {"member": "q = 0", "note": "[Zr(OH)₄(H₂O)₂] + C₁₀H₁₆N₂O₈ ⇌ [Zr(C₁₀H₁₂N₂O₈)(H₂O)₂] + 4 H₂O.", "ωB97M-V": 35.8, "PBE0-D3(BJ)": 34.9, "r²SCAN-D4": 31.9, "LC-ωPBE-D3(BJ)": 37.7}], "agreement": {"margin": 0.5, "all methods": {"on_each_member's_sign": {"agree": 2, "disagree": 0}, "on_each_pair's_order": {"agree": 1, "disagree": 0}}, "PBE0-D3(BJ) against ωB97M-V": {"on_each_member's_sign": {"agree": 2, "disagree": 0}, "on_each_pair's_order": {"agree": 1, "disagree": 0}, "mean_difference": 0.05, "mean_absolute_difference_as_percent_of_the_mean_size": 3.3, "mean_absolute_difference_in_changes_between_members_as_percent_of_their_mean_size": 13.5}, "r²SCAN-D4 against ωB97M-V": {"on_each_member's_sign": {"agree": 2, "disagree": 0}, "on_each_pair's_order": {"agree": 1, "disagree": 0}, "mean_difference": -4.1, "mean_absolute_difference_as_percent_of_the_mean_size": 14.3, "mean_absolute_difference_in_changes_between_members_as_percent_of_their_mean_size": 2.8}, "LC-ωPBE-D3(BJ) against ωB97M-V": {"on_each_member's_sign": {"agree": 2, "disagree": 0}, "on_each_pair's_order": {"agree": 1, "disagree": 0}, "mean_difference": 2.7, "mean_absolute_difference_as_percent_of_the_mean_size": 9.4, "mean_absolute_difference_in_changes_between_members_as_percent_of_their_mean_size": 11.3}}}, {"quantity": "the product's shortest bond from the centre to that ligand, in Å", "methods_and_checks": ["B3LYP-D4 in C-PCM water, with no outer waters. Each species' form was chosen by ωB97M-V, allowing for outer waters, and so needn't be its lowest without them, or in another method."], "members": [{"member": "q = +2", "note": "In [Zr(C₁₀H₁₄N₂O₈)(H₂O)₂]²⁺.", "B3LYP-D4": 2.074}, {"member": "q = 0", "note": "In [Zr(C₁₀H₁₂N₂O₈)(H₂O)₂].", "B3LYP-D4": 2.114}]}]}